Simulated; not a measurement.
{"formula": "Cs2TiI4", "space_group": "Fmmm", "property": "effective masses", "method": {"name": "r²SCAN+U+rVV10 without spin–orbit coupling or phonons, as the bare bands' conductivity masses, averaged over each edge's carriers at 300 K", "program": "The DFT code and BoltzTraP2 26.3.1"}, "notes": ["A carrier's mass is the harmonic mean over directions.", "The distance to the next band is the least at one k-point, among the states within 0.1 eV of the edge.", "The masses are averaged over magnetic domains.", "Spin–orbit coupling on its heavy atoms can change the masses markedly.", "The moments are held in their order, which a real crystal may have lost at 300 K. Another order, even of nearly the same energy, can halve or double a heavy mass.", "Values are capped at 50 mₑ. A heavier mass is only rough, and the interpolation's noise can make it far too light.", "These masses can depend strongly on the U, and with the same U two codes differed by a quarter in one of our tests. Real carriers in such a crystal may hop as small polarons, which are left out.", "The remaining notes are on the crystal's structure and ground state.", "In our tests on five chlorides and bromides, the gap in r²SCAN with a U was up to 1.5 eV too narrow.", "r²SCAN+U+rVV10 can choose the wrong magnetic order, or give one to a crystal that really has none.", "With a U, an order of the d orbitals can distort a crystal far more than it really does."], "caution": "Some of these results are doubtful; see the notes after them.", "values": {"electron_mass_mₑ": 5.6, "electron_masses_by_direction_mₑ": {"along a": 5.1, "along b": 5.3, "along c": 6.5}, "electron_density_of_states_mass_mₑ": 3.6, "effective_density_of_conduction_states_at_300_K_per_cm3": 1.7e+20, "distance_to_the_next_conduction_band_of_its_spin_eV": 0.54, "hole_mass_mₑ": 3.9, "hole_masses_by_direction_mₑ": {"along b": 2.0, "along a": 4.1, "along c": "over 50"}, "hole_density_of_states_mass_mₑ": 5.1, "effective_density_of_valence_states_at_300_K_per_cm3": 2.9e+20, "distance_to_the_next_valence_band_of_its_spin_eV": 0.02}, "structure": {"cell": {"a": 8.203, "b": 8.244, "c": 18.771}, "sites": [["Cs", "8i", 0, 0, 0.3597], ["Ti", "4a", 0, 0, 0], ["I", "8e", 0.25, 0.25, 0], ["I", "8i", 0, 0, 0.1577]], "relaxed_in": "r²SCAN+U+rVV10 (U = 1.4 eV on Ti)", "starting_structure": "a calculated one from the Alexandria database"}, "ground_state": {"method": "r²SCAN+U+rVV10", "program": "dft", "energy_above_hull_meV_per_atom": 34, "magnetic_order": "antiferromagnetic"}, "notes_on_the_results": {"notes": ["Holes: 1.98 mₑ along b, 4.07 along a and 53 along c, with a harmonic mean of 3.90. Their density-of-states mass, with all bands and valleys, is 5.14 mₑ. At the edge's own wavevector, the next band of its spin lies 0.13 eV lower. Among the states within 0.1 eV of the edge, that vertical distance falls to about 0.02 eV.", "The magnetic cell is twice as large as the crystal's primitive cell. That folds the bands, so the next band can be the same one, brought from another wavevector.", "The remaining notes are on the crystal's structure and ground state.", "The crystal's structure is within 0.1 Å of space group I4/mmm.", "The crystal's relaxation began in space group I4/mmm with 7 atoms in the primitive cell, and didn't keep that symmetry."], "on_the_method": {"known_error": "We have no test on magnets or on bands as narrow as its electrons' and holes', whose masses depend strongly on the functional and the U, and whose real carriers often hop as small polarons."}}, "run_times": {"this_property": ["r²SCAN+U+rVV10 single point with band energies, 6 runs (14 atoms, 72 k-points, spin-polarised): from 33 s (bands at 1 k-point) to 3.4 min (bands at 320 k-points) on 16 vCPUs (Intel Xeon), summing to 12 min.", "BoltzTraP2, band interpolation and Boltzmann transport (14 atoms, 6 bands, 397 irreducible k-points): 4 s on 4 vCPUs (Intel Xeon).", "Together these used 3.2 vCPU-hours."]}}